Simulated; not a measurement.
{"formula": "Sr2V2O7", "space_group": "P-1", "property": "Seebeck coefficient against doping and temperature", "of": {"carriers": "electrons"}, "method": {"name": "Boltzmann equation at a constant relaxation time, on r²SCAN's bands with spin–orbit coupling", "program": "The DFT code and BoltzTraP2 26.3.1", "known_error": "In our only tests with gaps over 1 eV in r²SCAN, on three oxides and TiCoSb, whose gaps reach 2.2 eV, it fell short of all 14 measured coefficients, typically by a third. Our checks add no k-points between the lines that a note describes, so a value can occasionally be off by several times what they show, above all where many bands cross near an edge, as in a supercell."}, "notes": ["Each mass is that of one parabolic band with as many electrons and the same conductivity or Seebeck coefficient.", "The values without an axis are for grains of all orientations side by side. In so low a symmetry the axes are the conductivity's principal ones, which are found anew at each doping and temperature.", "While one sign of carrier conducts, the coefficient depends on how the relaxation time changes with energy, and not on its length. The second set of values has scattering in proportion to the density of states, which in doped crystals missed measurements by more, nearly always falling short, and sometimes had the wrong sign.", "Doping only moves the Fermi level in the static crystal's bands, which is crude at 10²¹ per cm³. Phonon drag and polarons are left out, and whether the crystal can be so doped or so heated isn't calculated.", "The remaining notes are on the crystal's structure and ground state.", "In our tests on thirteen oxides of pentavalent V, the gap in r²SCAN was from 13% narrower than the measured one to 30% wider, and more often wider."], "caution": "Some of these results are doubtful; see the notes after them.", "structure": {"cell": {"a": 7.052, "b": 7.1, "c": 12.979, "alpha": 99.2, "beta": 93.59, "gamma": 90.88}, "sites": [["Sr", "2i", 0.0751, 0.3421, 0.3444], ["Sr", "2i", 0.2472, 0.7336, 0.1535], ["Sr", "2i", 0.3291, 0.2859, 0.6389], ["Sr", "2i", 0.3656, 0.8738, 0.8621], ["V", "2i", 0.158, 0.8189, 0.4173], ["V", "2i", 0.165, 0.196, 0.0891], ["V", "2i", 0.2203, 0.3987, 0.8909], ["V", "2i", 0.4453, 0.8023, 0.6133], ["O", "2i", 0.0089, 0.3266, 0.5455], ["O", "2i", 0.0074, 0.8717, 0.8406], ["O", "2i", 0.0495, 0.971, 0.3506], ["O", "2i", 0.0731, 0.2827, 0.9723], ["O", "2i", 0.0742, 0.4341, 0.7887], ["O", "2i", 0.3003, 0.6748, 0.3406], ["O", "2i", 0.3013, 0.3629, 0.1652], ["O", "2i", 0.3026, 0.6586, 0.6706], ["O", "2i", 0.3043, 0.9363, 0.5305], ["O", "2i", 0.309, 0.0093, 0.0533], ["O", "2i", 0.3133, 0.6032, 0.9576], ["O", "2i", 0.3843, 0.3182, 0.4507], ["O", "2i", 0.3912, 0.2526, 0.8405], ["O", "2i", 0.4586, 0.0338, 0.29]], "relaxed_in": "r²SCAN", "starting_structure": "a calculated one from the Materials Project"}, "values": {"net_doping_per_cm3": [1e+18, 1e+19, 1e+20, 1e+21], "seebeck_coefficient_microvolt_per_K": {"300 K": [-723, -525, -326, -128], "600 K": [-784, -586, -387, -190], "900 K": [-823, -624, -426, -228]}, "seebeck_coefficient_with_scattering_by_density_of_states_microvolt_per_K": {"300 K": [-707, -509, -310, -106], "600 K": [-760, -561, -363, -162], "900 K": [-798, -599, -400, -201]}, "seebeck_coefficient_by_axis_microvolt_per_K": {"best conducting": {"300 K": [-713, -514, -315, -112], "600 K": [-765, -567, -368, -169], "900 K": [-802, -604, -405, -206]}, "second": {"300 K": [-769, -571, -373, -179], "600 K": [-823, -625, -426, -227], "900 K": [-853, -654, -456, -257]}, "third": {"300 K": [-755, -557, -360, null], "600 K": [null, null, null, null], "900 K": [null, null, null, null]}}, "conductivity_over_relaxation_time_1e18_per_ohm_m_s": {"300 K": [0.0024, 0.024, 0.24, 2.0], "600 K": [0.0013, 0.013, 0.13, 1.1], "900 K": [0.00083, 0.0082, 0.082, 0.75]}, "conductivity_over_relaxation_time_by_axis_1e18_per_ohm_m_s": {"best conducting": {"300 K": [0.0058, 0.058, 0.57, 4.5], "600 K": [0.0028, 0.028, 0.28, 2.3], "900 K": [0.0016, 0.016, 0.16, 1.4]}, "second": {"300 K": [0.00099, 0.0099, 0.099, 0.98], "600 K": [0.00077, 0.0077, 0.077, 0.73], "900 K": [0.00057, 0.0057, 0.057, 0.54]}, "third": {"300 K": [0.00046, 0.0046, 0.045, null], "600 K": [null, null, null, null], "900 K": [null, null, null, null]}}, "fermi_level_above_the_conduction_band_bottom_eV": {"300 K": [-0.18, -0.12, -0.06, 0.02], "600 K": [-0.4, -0.28, -0.16, -0.03], "900 K": [-0.65, -0.47, -0.29, -0.1]}, "conductivity_mass_in_electron_masses": {"300 K": [12, 12, 12, 14], "600 K": [21, 21, 22, 25], "900 K": [34, 34, 34, 38]}, "seebeck_mass_in_electron_masses": {"300 K": [5.9, 5.9, 5.8, 4.9], "600 K": [4.8, 4.7, 4.7, 4.4], "900 K": [4.3, 4.3, 4.3, 4.1]}, "highest_power_factor_over_relaxation_time_1e10_W_per_m_K2_s": {"300 K": 3.8, "600 K": 4.1, "900 K": 3.9}, "doping_at_that_power_factor_per_cm3": {"300 K": 5e+20, "600 K": 9e+20, "900 K": 1e+21}, "seebeck_coefficient_at_that_power_factor_microvolt_per_K": {"300 K": -190, "600 K": -196, "900 K": -228}, "gap_of_these_bands_eV": 3.82}, "ground_state": {"method": "r²SCAN", "program": "dft", "energy_above_hull_meV_per_atom": 0, "magnetic_order": "none"}, "notes_on_the_results": {"notes": ["The electrons are so heavy that they may hop rather than move in bands, which the calculation assumes.", "The bands have a gap of 3.82 eV, against a gap of 3.82 eV without spin–orbit coupling.", "The sums count the calculated bands' states within 1.2 eV of the band edges, with BoltzTraP2's limit on the Fermi function's argument (fd._FD_XMAX) set to 60. For the second set, our script finds the mean squared velocity at each energy in bins of 0.005 meV, on up to eight randomly shifted k-meshes.", "BoltzTraP2 interpolated the bands from 292 k-points that symmetry leaves distinct, and misses further points near the edges by about 2 meV. The crystal's lattice planes lie up to 12.8 Å apart, so each k-point near a band edge was put on a line of 16 across the zone, at right angles to those planes. As a check, the sums were repeated with lines of half as many, and with a Fourier series that is smoother from one line to the next, each time with other random shifts. That changes the given tables of Seebeck coefficients and conductivities by 4% or less, with a coefficient's size taken as at least 86 μV/K and at most 500. Any that it changes by over 5%, or doesn't give, is null, as is an axis's coefficient wherever its conductivity is. So is any mass or power factor that rests on one, or itself changes by over 10%, or whose best doping isn't settled.", "The highest power factor is sought among the dopings of 10¹⁷ to 10²¹ per cm³ that give the coefficient the carriers' own sign, and leave the Fermi level within 0.5 eV of the gap. At 900 K it is still rising at one of those limits."]}, "run_times": {"this_property": ["r²SCAN+SOC single point with band energies, 2 runs (44 atoms, 18 k-points): 98 s (bands at 38 k-points) and 1.8 min (bands at 40 k-points) on 16 vCPUs (AMD EPYC).", "r²SCAN+SOC single point with band energies, 3 runs (44 atoms, 18 k-points): from 3.4 min to 7.2 min (both of those: bands at 87 k-points) on 16 vCPUs (Intel Xeon), summing to 17 min.", "BoltzTraP2, band interpolation and Boltzmann transport, 3 runs (44 atoms, 44 bands): from 32 s (148 irreducible k-points) to 62 s (292 irreducible k-points) on 4 vCPUs (AMD EPYC), summing to 2.6 min.", "Together these used 5.6 vCPU-hours."]}}